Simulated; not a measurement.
{"material": "amorphous Ta₀.₇Ca₀.₃O₂.₀₅ on monolayer WS₂", "family": "amorphous insulators on monolayer channels", "design": {"channel": "WS2", "host": "Ta", "guest": "Ca", "share": 0.3, "nitrogen": 0}, "what": "band alignment of amorphous Ta₀.₇Ca₀.₃O₂.₀₅ and monolayer WS₂, as the mean of 16 stacks", "method": "A stack is periodic, with one perfect trigonal prismatic sheet of 12 formula units between the two faces of a film of the insulator. The film was melted and quenched alone by the learned potential PET-MAD, with every mass set to 25 u, and four hydrogens on each face, which extra anions balance (two H₂O in an oxide). Restraints kept it within 21 Å, the anions apart, and each hydrogen on an anion near its face. That potential, with D3's dispersion, laid the sheet on the film and set the stack's height. Then r²SCAN+rVV10 relaxed its atoms for up to about eight steps at Γ, and r²SCAN at one other k-point lined up the sheet and the film's middle by the potentials at their atoms. The insulator's edges are medians over 6 cells of the glass alone, which PET-MAD quenched and r²SCAN relaxed. They are from PBE0 with 1/ε∞ of exact exchange, in one snapshot of PET-MAD's zero-point and 300 K vibrations. The sheet is cut from the 2H crystal, as r²SCAN+rVV10 relaxes that. Its edges are the free sheet's in HSE06, each moved as spin–orbit coupling moves r²SCAN's. The code is our DFT code, but for the crystal, the spin–orbit shifts and the glass's ε∞, which are VASP's. The optical permittivity is from r²SCAN in VASP.", "check_against_measurements": {"summary": "This method failed its check, against 20 barriers for holes by photoemission on MoS₂ and WS₂ of one or more layers. A change of insulator was 1.31 eV off (root mean square), where 0.5 was allowed and predicting no change gives 1.28. The values were 1.0 eV off, and the worst, one each of TiO₂ and ZnO, 2.5 eV. Three changes of channel on silica were 0.95 eV off, against 0.57. Six conduction edges by internal photoemission were from 0.4 eV too low to 1.4 eV too high. These figures are from before hydrogen was tethered to the anions in the melt. The channel's gap, which the barrier for electrons subtracts, is unchecked, as are the density, the permittivity and the bonds.", "properties": {}}, "caveats": ["The barriers rest on the dipoles of the film's faces, which the potential and the assumed amount of hydrogen set, and the standard errors leave that out. The potential feels no long-range field, and nothing keeps a film unpolarised. So a stack's barriers are for the film's middle, between faces whose own can differ by 2 eV. An insulator that is grown on a sheet may meet it quite differently, and its screening of the sheet's gap isn't included.", "A stack has a gap if r²SCAN gives it over 0.3 eV at its one k-point. The others are averaged in, and the mean is unsound if they are the majority.", "By our own rule, a cell is partly crystallised if its cations' strongest Bragg peak is over half a perfect crystal's. Glassy ones have 0.15 to 0.4 of it, and some lie between.", "The hybrid's gaps of these glasses can miss those of real films by about 2 eV either way. Silica's is 9.9 eV against a measured 8.9 (Afanas'ev and Stesmans, 2000).", "The quick quench leaves defects in some films, such as molecules of water, or silicon with under four anions."], "percent_of_stacks_with_a_gap": 100.0, "channel_gap_ev": 2.09, "values": {"electron_barrier_ev": 1.362, "hole_barrier_ev": 2.572, "insulator_gap_ev": 6.024, "density_g_cm3": 6.231, "optical_permittivity": 3.615}, "standard_errors_of_sampling": {"electron_barrier_ev": 0.094, "hole_barrier_ev": 0.115, "insulator_gap_ev": 0.064, "density_g_cm3": 0.134, "optical_permittivity": 0.082}, "standard_deviation_between_stacks_ev": 0.321, "with_the_glass_edges_from": {"r2scan": {"electron_barrier_ev": 0.487, "hole_barrier_ev": 1.501}, "hse06": {"electron_barrier_ev": 0.873, "hole_barrier_ev": 2.189}, "dielectric_dependent_pbe0_at_rest": {"electron_barrier_ev": 1.364, "hole_barrier_ev": 2.734}}, "partly_crystallised_but_counted_with_the_rest": {"stacks": "0 of 16", "cells_of_the_glass": "0 of 6"}, "estimate_for_four_sheets": {"how": "No such stack was calculated. Four free sheets' edges are placed by the potentials at their outermost sheet's atoms, in the monolayer's line-up. They are from a 6×6 k-mesh, which can widen the gap by about 0.1 eV.", "electron_barrier_ev": 1.397, "hole_barrier_ev": 2.953, "channel_gap_ev": 1.674}, "definitions": "The barrier for holes is the channel's valence edge less the insulator's, and that for electrons is the insulator's conduction edge less the channel's. By our own rule, the glass's valence edge passes over one filled level for every 20 anions, which in oxides usually puts it 0.2 to 0.7 eV under the highest, and with nitrogen can put it further. Its conduction edge passes over up to as many empty levels that are spread over fewer than ten atoms.", "run_times": ["r²SCAN and HSE06 on the channel in our DFT code, 2 runs (3 to 12 atoms): 22 to 28 s each on 16 vCPUs (AMD EPYC, Intel Xeon).", "melt, quench and vibrations of the glass with PET-MAD, 6 runs (104 atoms): 1,608 to 1,800 s each on 4 vCPUs (AMD EPYC).", "r²SCAN relaxation of the glass in our DFT code, 6 runs (104 atoms): 127 to 1,175 s each on 16 vCPUs (AMD EPYC, Intel Xeon).", "levels of the glass in our DFT code, once with HSE06 and twice with dielectric-dependent PBE0, 6 runs (104 atoms): 307 to 960 s each on 16 vCPUs (AMD EPYC, Intel Xeon).", "melt and quench of the film with PET-MAD, 16 runs (125 atoms): 1,939 to 2,838 s each on 4 vCPUs (AMD EPYC).", "relaxation of the sheet on the film with PET-MAD and D3, 16 runs (161 atoms): 454 to 661 s each on 4 vCPUs (AMD EPYC).", "r²SCAN+rVV10 relaxation of the stack in our DFT code, 16 runs (161 atoms): 71 to 257 s each on 16 vCPUs (AMD EPYC, Intel Xeon)."]}